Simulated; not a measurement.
{"formula": "Bi2S6O21", "space_group": "P-1", "property": "point defect", "of": {"defect": "interstitial Bi"}, "method": {"name": "r²SCAN supercell at one k-point, searched from several starting structures in PBEsol, corrected for its size, and set against HSE06's band edges", "program": "VASP 6.6.1, with our DFT code for the band edges and the permittivity, and pydefect 0.10.1 for the correction", "known_error": "This sort of defect wasn't checked systematically, but donors' levels deeper than 0.1 eV were 0.4 eV from measured ones on average, and anion vacancies' 0.6 eV; formation energies were 0.5 eV off for Schottky and Frenkel pairs, nearly all in halides, and a like calculation of neutral oxygen vacancies was 0.8 eV off."}, "notes": ["Charges from +3 to −3 were calculated, in a supercell of 116 atoms whose images lie 11.8 Å apart. There, at one mean-value k-point, away from Γ, VASP relaxed 136 defect structures with PBEsol, and then, with r²SCAN, the best at each charge that the defect held. A relaxation stops, often at its first step in the second functional, once it is predicted to gain under 4 meV more in the first or 8 meV in the second, and that gain is counted. One that runs out of steps may have up to 50 meV left. The size correction (after Kumagai and Oba) uses a static permittivity of 9.9 to 17.2 by axis.", "The band edges are HSE06's, by our DFT code, 6.0 eV apart. Aligned by the mean electrostatic potential, HSE06's valence-band top lies 0.78 eV below r²SCAN's, and its conduction-band bottom 0.32 eV above r²SCAN's, whose gap is 4.86 eV with the supercell's settings. These values leave out spin–orbit coupling, which narrows the ground state's gap by 1.14 eV. Unless it is said below, a deep level stays put while those edges move, so its depth changes by that edge's shift.", "Each charge's spin was chosen at a k-point that splits degenerate levels, and in PBEsol unless another came close there, so a higher one may be the true one. Only its likeliest places were calculated, so a lower one may have been missed. Only the nearest neighbours are listed, so longer bonds may be left out.", "The remaining notes are on the crystal's structure and ground state.", "With spin–orbit coupling a gap in r²SCAN is usually too narrow, so it needn't be nearer the real one than the gap without."], "caution": "Some of these results are doubtful; see the notes after them.", "structure": {"cell": {"a": 6.623, "b": 10.239, "c": 11.66, "alpha": 90.78, "beta": 96.42, "gamma": 94.46}, "sites": [["Bi", "2i", 0.0821, 0.0927, 0.2639], ["Bi", "2i", 0.3326, 0.4138, 0.7196], ["S", "2i", 0.0812, 0.8112, 0.4512], ["S", "2i", 0.1413, 0.445, 0.2375], ["S", "2i", 0.172, 0.1672, 0.9297], ["S", "2i", 0.2023, 0.6686, 0.9063], ["S", "2i", 0.4268, 0.0694, 0.7733], ["S", "2i", 0.4586, 0.7022, 0.5398], ["O", "2i", 0.0028, 0.9106, 0.1304], ["O", "2i", 0.0054, 0.5087, 0.6904], ["O", "2i", 0.0236, 0.422, 0.1108], ["O", "2i", 0.0314, 0.8035, 0.569], ["O", "2i", 0.0747, 0.2476, 0.6344], ["O", "2i", 0.16, 0.9409, 0.42], ["O", "2i", 0.1761, 0.7761, 0.8259], ["O", "2i", 0.1834, 0.1666, 0.0529], ["O", "2i", 0.206, 0.2969, 0.8826], ["O", "2i", 0.2148, 0.3203, 0.2734], ["O", "2i", 0.2256, 0.703, 0.0254], ["O", "2i", 0.2433, 0.0081, 0.707], ["O", "2i", 0.2609, 0.7162, 0.442], ["O", "2i", 0.306, 0.5423, 0.2217], ["O", "2i", 0.3455, 0.5789, 0.8708], ["O", "2i", 0.3702, 0.0881, 0.9049], ["O", "2i", 0.3736, 0.6258, 0.6294], ["O", "2i", 0.4087, 0.0141, 0.2096], ["O", "2i", 0.4178, 0.3733, 0.5282], ["O", "2i", 0.4577, 0.1683, 0.426], ["O", "2i", 0.4846, 0.1992, 0.7338]], "relaxed_in": "r²SCAN", "starting_structure": "a calculated one from the Materials Project"}, "values": {"stable_charges": null, "transition_levels": null, "formation_energy_with_fermi_level_at_valence_band_top_eV": null, "formation_energy_with_fermi_level_in_mid_gap_eV": null}, "ground_state": {"method": "r²SCAN", "program": "our DFT code", "energy_above_hull_meV_per_atom": 0, "magnetic_order": "none"}, "notes_on_the_results": {"notes": ["The defect's levels aren't settled, since at a charge of +3 and +1 a run didn't finish or didn't settle.", "The study goes on without counting those runs of the defect, so none of the numbers below is settled. As the Fermi level rises through the gap, the defect's charge goes from +3 to +1, then −2, then −3. (+3/+1) lies 2.92 eV above the valence-band top and 3.03 eV below the conduction-band bottom. It takes more than one electron at once (negative U), and there the charge +2 lies 0.68 eV higher. (+1/−2) lies 3.56 eV above the valence-band top and 2.40 eV below the conduction-band bottom. It takes more than one electron at once (negative U), and there the charge 0 lies 0.28 eV higher and −1 lies 0.40 eV higher. (−2/−3) lies 4.33 eV above the valence-band top and 1.62 eV below the conduction-band bottom.", "At a charge of +3, it has 8 O at 2.32 to 2.59 Å. At a charge of +1, it has 6 O at 2.22 to 2.66 Å, and one O atom has moved 1.6 Å off its site. At a charge of −2, with one unpaired electron and 51% of the atoms' spin on one S, it has 4 O at 2.28 to 2.38 Å, and 2 S atoms have moved 1.2 to 1.5 Å off their sites. At a charge of −3, it has 2 O at 2.23 to 2.60 Å, and 2 O atoms have moved 2.2 Å away from it.", "Formation energy, not settled: 3.77 eV with the Fermi level in mid-gap (−5.04 eV at the valence-band top and −2.06 eV at the conduction-band bottom), under the conditions of growth that favour the defect most, with a chemical potential, counted from the element at 0 K, of −2.83 eV for Bi, in equilibrium with elemental S and solid Bi₂(SO₄)₃ from the Materials Project. Under the conditions that favour it least, it costs 1.84 eV more. Where the energy is below zero, the defect would form until it had moved the Fermi level.", "At a charge of −2 the defect can capture a hole from the valence-band top, which frees 3.16 eV. Its luminescence isn't settled, since its levels aren't, so these numbers are only for information. The atoms then move, by 11.9 amu^½ Å in mass-weighted distance, and give 1.01 eV to phonons, so the emission peaks at 2.15 eV. Of that relaxation, 0.29 eV is the correction for the cell's size, mostly for the ions' polarisation beyond it. The motion and its forces are only those within the cell. By the forces that set off that motion, the phonons' mean energy is 76 meV, and so the Huang–Rhys factor is 13. That makes the band 0.65 eV wide at half its height in the cold, and 0.69 eV at 300 K. The two states' parabolas cross 1.1 eV up, which is the classical barrier to capture without light. Any error in HSE06's gap passes into these energies. This capture is at the level (−1/−2), 3.16 eV above the valence-band top and 2.79 eV below the conduction-band bottom. That isn't among the levels above, since the state at a charge of −1 misses being stable by 0.40 eV where it comes nearest. In that state, it has 4 O at 2.27 to 2.36 Å, and one Bi atom has moved 1.5 Å away from it.", "At a charge of +3, +1, −1 and −3 at least one starting structure didn't settle, or rearranged the whole cell, and is left out. The search stops at a charge of +3, though the defect has more electrons to lose. So a level may be missing, and the formation energy too high where the Fermi level is low.", "The remaining notes are on the crystal's structure and ground state.", "The ground state's band edges weren't searched for again with spin–orbit coupling, so its gap with that may be too wide.", "Without spin–orbit coupling, a wide gap in r²SCAN of an oxide of Bi is typically within about 10% of the measured edge of absorption."]}, "run_times": {"this_property": ["Our DFT code, r²SCAN single point, 2 runs (58 atoms): 15 s (16 k-points) and 37 s (60 k-points) on 16 vCPUs (AMD EPYC).", "Our DFT code, HSE06 single point with band energies (58 atoms, 8 k-points, bands at 4 k-points): 5.1 min on 32 vCPUs (AMD EPYC).", "Our DFT code, r²SCAN single point with band energies (58 atoms, 30 k-points, bands at 4 k-points): 27 s on 16 vCPUs (AMD EPYC).", "Our DFT code, r²SCAN DFPT Γ-point phonons, permittivity and Born charges with their ground state (58 atoms, 16 k-points, further k-points of its own for the field's response): 5.3 min on 16 vCPUs (AMD EPYC).", "pydefect, finite-size charge corrections, 147 runs: 2 to 5 s each on 4 vCPUs, summing to 7.8 min.", "Its runs, timed or not, include those on the perfect crystal, and any on an element, but not those behind its hull of competing phases."]}}